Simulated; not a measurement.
{"formula": "Sc2RhPtIn4", "space_group": "Amm2", "property": "plasma frequency and Fermi velocity", "method": {"name": "r²SCAN", "program": "The DFT code and BoltzTraP2 26.3.1", "known_error": "In our tests on 28 metals, its plasma frequencies missed the measured ones by 13% in the median and were mostly too high, most of all in the magnets Fe and FeSn, at 1.7 and 2.6 times the measured."}, "notes": ["BoltzTraP2 interpolated the bands from 1463 irreducible k-points. The sums over the Fermi surface are at 300 K, without spin–orbit coupling. The plasma frequency is Drude's, unscreened. All electrons are taken to have one mean free path λ, which isn't calculated. Correlations that make electrons heavier are left out."], "caution": "The crystal's structure or ground state is in some doubt; see the notes after the results.", "values": {"plasma_frequency_eV": 4.01, "rms_fermi_velocity_1e5_m_per_s": 4.93, "resistivity_times_mean_free_path_1e-16_ohm_m2": 15.8, "lowest_plasma_frequency_eV": 3.81, "highest_plasma_frequency_eV": 4.26, "resistivity_times_mean_free_path_along_best_axis_1e-16_ohm_m2": 14.4, "resistivity_times_mean_free_path_along_worst_axis_1e-16_ohm_m2": 17.0}, "structure": {"cell": {"a": 7.72, "b": 4.242, "c": 9.984}, "sites": [["Sc", "2a", 0, 0, 0], ["Sc", "2b", 0.5, 0, 0.141], ["Rh", "2a", 0, 0, 0.2845], ["Pt", "2b", 0.5, 0, 0.852], ["In", "4c", 0.199, 0, 0.7078], ["In", "4c", 0.2951, 0, 0.4299]], "relaxed_in": "r²SCAN", "starting_structure": "a calculated one from the Open Quantum Materials Database"}, "ground_state": {"method": "r²SCAN", "program": "dft", "energy_above_hull_meV_per_atom": 62, "magnetic_order": "none"}, "notes_on_the_results": {"notes": ["The plasma frequency is 4.26 eV along b, 3.93 along c and 3.81 along a, with a root mean square of 4.01. On their own k-mesh, these sums have 0.52 states per eV and atom at the Fermi level.", "The resistivity times λ is 14.4 × 10⁻¹⁶ Ω m² along b, 16.3 along a and 17.0 along c, with a harmonic mean of 15.8.", "The remaining notes are on the crystal's structure and ground state.", "Started from a learned potential's guess instead, DFT relaxes the crystal into another form, with space group Amm2 and 20.40 Å³ per atom, which is 7 meV per atom lower, and which the energy above the hull doesn't count."]}, "run_times": {"this_property": ["r²SCAN single point with band energies (8 atoms, 288 k-points, bands at 90 k-points): 36 s on 4 vCPUs (Intel Xeon).", "r²SCAN single point with band energies, 6 runs (8 atoms, 288 k-points): from 18 s (bands at 228 k-points) to 38 s (bands at 1,463 k-points) on 16 vCPUs, summing to 2.4 min.", "BoltzTraP2, band interpolation and Boltzmann transport, 4 runs (8 atoms, 5 bands): from 5 s (90 irreducible k-points) to 16 s (1,463 irreducible k-points) on 4 vCPUs (Intel Xeon), summing to 36 s.", "Together these used 44 vCPU-minutes."]}}